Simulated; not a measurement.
{"formula": "BaAg2Se2", "space_group": "C2/c", "property": "orbital make-up of the electronic states", "method": {"name": "r²SCAN+rVV10, with Löwdin's projections of the states", "program": "our DFT code", "known_error": "In our tests on 61 crystals, our DFT code and VASP agreed within 0.05 eV on a centre and 1 point on a share nine times in ten, but another choice of orbitals often changes a share by 10 to 60% of itself, and typically moves a centre by 0.1 eV, or by 0.3 for an early metal's d and 0.7 for a metal's p."}, "notes": ["Our DFT code projects the states on free atoms' orbitals, made orthogonal by Löwdin's method, and our own script averages over energy, so counts and shares are approximate.", "A shell's centre is the mean energy of the middle 80% of its filled states, over all its element's atoms, and its marks are the means around their 10% and 90% points. Its count includes its share of the bonds, so a formally empty shell has one too.", "Energies are from the valence-band top, and states are counted down to −12 eV, or −17 for Ba 5p and Se 4p. A shell may have gaps between its marks, so its centre is a mean and needn't be a level. Weight in a distant band can pull a mark far out, and the centre too.", "The shares of the highest filled and the lowest empty state are means over any states that are degenerate with them. Those within 0.3 eV can differ, since a flatter band nearby can outweigh that state.", "The empty d shell of Ba is projected on for the shares, and not for the counts.", "The d shell of Ba is wide enough to take in part of the neighbours' states, so its weight in the filled states can be too high.", "These states are calculated without spin–orbit coupling, which would split Ba 5p and Se 4p.", "The remaining notes are on the crystal's structure and ground state.", "r²SCAN+rVV10 puts Cu's and Ag's filled d levels too high, so such a compound's gap is typically 0.6 to 1.1 eV too narrow, and can close."], "caution": "Some of these results are doubtful; see the notes after them.", "structure": {"cell": {"a": 5.086, "b": 16.735, "c": 6.633, "beta": 96.84}, "sites": [["Ag", "8f", 0.2347, 0.065, 0.1504], ["Ba", "4e", 0, 0.3183, 0.25], ["Se", "4e", 0, 0.6928, 0.25], ["Se", "4e", 0, 0.9354, 0.25]], "relaxed_in": "r²SCAN+rVV10", "starting_structure": "a calculated one from the Alexandria database"}, "values": {"filled_shells": {"Ag 4d": {"electrons_per_atom": 9.8, "centre_eV": -3.8, "lower_mark_eV": -4.8, "upper_mark_eV": -2.2}, "Ba 5p": {"electrons_per_atom": 6.0, "centre_eV": -13.0, "lower_mark_eV": -13.7, "upper_mark_eV": -12.1}, "Se 4p": {"electrons_per_atom": 5.2, "centre_eV": -2.43, "lower_mark_eV": -4.7, "upper_mark_eV": -0.7}}, "shares_within_0.3_eV_of_the_valence_band_top_percent": {"Se 4p": 67, "Ag 4d": 23, "Ba 5d": 5, "the rest": 4}, "shares_within_0.3_eV_of_the_conduction_band_bottom_percent": {"Se 4p": 16, "Ba 5d": 13, "Ag 4d": 7, "the rest": 64}, "shares_of_the_highest_filled_state_percent": {"Se 4p": 69, "Ag 4d": 23, "Ba 5d": 5, "the rest": 3}, "shares_of_the_lowest_empty_state_percent": {"Se 4p": 13, "Ag 4d": 9, "Ba 5d": 3, "the rest": 75}}, "ground_state": {"method": "r²SCAN+rVV10", "program": "our DFT code", "energy_above_hull_meV_per_atom": 55, "magnetic_order": "none"}, "notes_on_the_results": {"notes": ["The highest energy at which Ba 5p holds most of the states is −12.82 eV, with no empty range between that and the next filled states.", "The rest of the states lies in shells that aren't named, such as most elements' outer s, or in no orbital, as between the atoms. At the conduction-band bottom it is so large that the named shells are a poor description. Most metals' empty p shells aren't projected on, so their neighbours' counts and shares take in part of that weight.", "The remaining notes are on the crystal's structure and ground state.", "The crystal lies 55 meV per atom above another structure of this formula, one built by analogy with a form of BaAg₂Te₂, in space group Pnma."]}, "run_times": {"this_property": ["Our DFT code, r²SCAN+rVV10 single point with density of states, 2 runs (10 atoms, 100 k-points, 1,296-point k-mesh for the density of states): 38 to 47 s each on 16 vCPUs (AMD EPYC).", "Of these, the runs added for the analysis of the shells (methods run: r²SCAN+rVV10) used 10 vCPU-minutes.", "Of these, the runs added for the analysis of the band edges (methods run: r²SCAN+rVV10) used 13 vCPU-minutes.", "A calculation may also rest on runs that weren't added for it."]}}